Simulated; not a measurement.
{"material": "Ir(111) on N-ended Ta₂N(11−21) (ε-Fe₂N structure)", "family": "metal films on ceramics with which they would react", "design": {"metal": "Ir(111)", "substrate": "Ta2N(11-21):N"}, "interface": "Ir(111) on N-ended Ta₂N(11−21) (ε-Fe₂N structure)", "metal_structure": "fcc", "model": "A clean film on a clean face, at 0 K. It is strained to a common cell with at least six of its atoms to a layer, and never to a smaller one or a multiple of that, even where the two lattices match, so it usually meets the face at many different sites. The work of adhesion is the work to part them, or twice the metal's surface energy if that is less. The contact angle follows from it by the Young–Dupré equation.", "method": "r²SCAN+rVV10 with PAW at 450 eV, in the DFT code. The learned potential PET-MAD searched for the face's reconstruction and the film's placing, and DFT relaxed the lowest that it found, with the ceramic's lower half held and the film's outer layers rigid. There is no dipole correction. Each material's crystal and surface energy, and an insulator's band edges, were calculated once beforehand, and aren't among this design's timed runs.", "check_against_measurements": {"summary": "This method failed its check. On 45 pairs that would react, changes in the work of adhesion were 1.3 J/m² from those of liquid drops, mostly read at second hand, where 0.45 was allowed and predicting none gives 0.94. Under half of the large changes had the right sign. The drops' works were divided by 0.78, for temperature. A real drop lies on the products of its reaction, while this film lies on the unreacted crystal. The angle was not scored, and the height and any barrier are unchecked.", "properties": {}}, "warnings": ["This face's ending names its highest atoms, or an ionic crystal's highest cation, which needn't make up its whole outer plane."], "work_of_adhesion_J_per_m2": 3.32, "work_to_part_J_per_m2": 3.32, "work_to_part_before_sides_relax_J_per_m2": 4.13, "work_to_part_by_PET_MAD_J_per_m2": 2.77, "given_back_as_sides_relax_J_per_m2": {"film": 0.14, "ceramic": 0.67}, "contact_angle_degrees": 82, "metal_surface_energy_J_per_m2": 2.91, "ceramic_surface_energy_mean_of_both_faces_J_per_m2": 2.89, "first_layer_above_highest_ceramic_atom_angstrom": 1.61, "first_layer_to_nearest_ceramic_atom": {"Ir–Ta": {"least_angstrom": 2.68, "mean_angstrom": 2.8, "film_atoms": 8, "film_atoms_near_the_least": 8, "near_means_within_angstrom": 0.35}, "Ir–N": {"least_angstrom": 2.05, "mean_angstrom": 2.47, "film_atoms": 8, "film_atoms_near_the_least": 4, "near_means_within_angstrom": 0.35}}, "in_the_top_angstrom_of_a_cell_of_the_bare_face": "4 N and 3 Ta", "area_angstrom2": 51.1, "film_principal_strains": [0.0298, -0.0265], "angle_as_laid_between_film_shortest_in_plane_bond_and_face_shortest_repeat_degrees": 19.3, "k_mesh": [4, 4, 1], "crystals": ["Ta₂N is indexed in P-31m, with a = 5.279 Å, c = 4.921 Å, as DFT relaxed it. It started from the Materials Project's entry mp-1079438, which PET-MAD relaxed first."], "structure_relaxed_by_PET_MAD": {"cell_angstrom": [[7.217, 0.0, 0.0], [1.424, 7.075, 0.0], [0.0, 0.0, 27.456]], "elements": ["Ta", "Ta", "Ta", "N", "Ta", "Ta", "Ta", "N", "N", "Ta", "Ta", "Ta", "N", "Ta", "Ta", "Ta", "N", "N", "Ta", "Ta", "Ta", "N", "Ta", "Ta", "Ta", "N", "N", "Ta", "Ta", "Ta", "N", "Ta", "Ta", "Ta", "N", "N", "Ir", "Ir", "Ir", "Ir", "Ir", "Ir", "Ir", "Ir", "Ir", "Ir", "Ir", "Ir", "Ir", "Ir", "Ir", "Ir", "Ir", "Ir", "Ir", "Ir", "Ir", "Ir", "Ir", "Ir", "Ir", "Ir", "Ir", "Ir", "Ir", "Ir", "Ir", "Ir"], "positions_angstrom": [[5.106, 4.09, 5.674], [3.019, 6.564, 5.656], [6.937, 1.785, 5.663], [1.862, 1.575, 5.519], [2.045, 3.654, 5.948], [3.994, 1.327, 5.938], [7.42, 6.055, 5.875], [7.181, 3.943, 5.5], [3.555, 4.91, 6.831], [1.729, 1.43, 7.822], [7.042, 3.779, 7.852], [5.095, 6.152, 7.803], [7.208, 5.921, 7.96], [5.968, 0.986, 8.215], [2.098, 5.686, 8.199], [4.06, 3.332, 8.212], [3.608, 6.893, 9.187], [7.47, 2.177, 9.187], [7.051, 5.764, 10.161], [3.65, 1.101, 10.204], [1.715, 3.385, 10.195], [3.842, 3.188, 10.418], [4.109, 5.283, 10.481], [5.98, 2.874, 10.607], [0.664, 0.518, 10.487], [7.546, 4.104, 13.699], [5.62, 6.593, 11.514], [3.679, 3.043, 12.642], [1.721, 5.339, 12.817], [5.725, 0.598, 12.524], [0.588, 0.363, 12.599], [0.865, 2.427, 12.76], [2.657, 0.117, 12.957], [5.87, 4.887, 12.876], [4.208, 1.351, 13.655], [3.763, 5.135, 12.548], [6.884, 8.145, 15.3], [8.979, 9.866, 15.387], [7.235, 5.5, 15.204], [11.498, 9.018, 15.121], [11.208, 11.656, 15.394], [9.377, 7.219, 15.311], [13.662, 10.784, 15.295], [11.917, 6.294, 15.38], [6.296, 6.654, 17.521], [8.406, 8.424, 17.524], [8.036, 11.075, 17.588], [10.956, 7.521, 17.56], [10.569, 10.149, 17.531], [8.797, 5.758, 17.575], [13.093, 9.295, 17.586], [12.741, 11.94, 17.591], [5.64, 5.194, 19.742], [7.8, 6.962, 19.742], [7.432, 9.615, 19.742], [10.329, 6.078, 19.742], [9.961, 8.731, 19.742], [9.593, 11.384, 19.742], [12.489, 7.846, 19.742], [12.121, 10.5, 19.742], [6.835, 8.141, 21.956], [8.995, 9.91, 21.956], [7.203, 5.488, 21.956], [11.524, 9.026, 21.956], [11.156, 11.679, 21.956], [9.363, 7.257, 21.956], [13.684, 10.794, 21.956], [11.891, 6.373, 21.956]]}, "structure_relaxed_by_DFT": {"cell_angstrom": [[7.217, 0.0, 0.0], [1.424, 7.075, 0.0], [0.0, 0.0, 27.456]], "elements": ["Ta", "Ta", "Ta", "N", "Ta", "Ta", "Ta", "N", "N", "Ta", "Ta", "Ta", "N", "Ta", "Ta", "Ta", "N", "N", "Ta", "Ta", "Ta", "N", "Ta", "Ta", "Ta", "N", "N", "Ta", "Ta", "Ta", "N", "Ta", "Ta", "Ta", "N", "N", "Ir", "Ir", "Ir", "Ir", "Ir", "Ir", "Ir", "Ir", "Ir", "Ir", "Ir", "Ir", "Ir", "Ir", "Ir", "Ir", "Ir", "Ir", "Ir", "Ir", "Ir", "Ir", "Ir", "Ir", "Ir", "Ir", "Ir", "Ir", "Ir", "Ir", "Ir", "Ir"], "positions_angstrom": [[5.106, 4.09, 5.674], [3.019, 6.564, 5.656], [6.937, 1.785, 5.663], [1.862, 1.575, 5.519], [2.045, 3.654, 5.948], [3.994, 1.327, 5.938], [7.42, 6.055, 5.875], [7.181, 3.943, 5.5], [3.555, 4.91, 6.831], [1.729, 1.43, 7.822], [7.042, 3.779, 7.852], [5.095, 6.152, 7.803], [7.208, 5.921, 7.96], [5.968, 0.986, 8.215], [2.098, 5.686, 8.199], [4.06, 3.332, 8.212], [3.608, 6.893, 9.187], [7.47, 2.177, 9.187], [7.036, 5.772, 10.136], [3.642, 1.11, 10.207], [1.726, 3.407, 10.159], [3.832, 3.211, 10.453], [4.109, 5.308, 10.503], [5.969, 2.929, 10.572], [0.666, 0.525, 10.495], [7.548, 4.122, 13.666], [5.622, 6.603, 11.516], [3.695, 3.084, 12.686], [1.732, 5.392, 12.859], [5.701, 0.656, 12.455], [0.587, 0.405, 12.615], [0.858, 2.468, 12.704], [2.652, 0.158, 12.934], [5.863, 4.932, 12.9], [4.246, 1.366, 13.668], [3.753, 5.18, 12.54], [6.91, 8.054, 15.279], [8.998, 9.776, 15.334], [7.263, 5.411, 15.237], [11.534, 8.934, 15.147], [11.257, 11.569, 15.319], [9.422, 7.125, 15.285], [13.708, 10.722, 15.282], [11.956, 6.229, 15.328], [6.309, 6.582, 17.499], [8.435, 8.354, 17.481], [8.073, 11.007, 17.54], [10.976, 7.46, 17.52], [10.601, 10.094, 17.485], [8.83, 5.692, 17.522], [13.127, 9.233, 17.539], [12.766, 11.882, 17.53], [5.668, 5.131, 19.697], [7.828, 6.9, 19.697], [7.46, 9.553, 19.697], [10.356, 6.016, 19.697], [9.988, 8.669, 19.697], [9.621, 11.322, 19.697], [12.517, 7.784, 19.697], [12.149, 10.437, 19.697], [6.863, 8.079, 21.911], [9.023, 9.848, 21.911], [7.231, 5.426, 21.911], [11.551, 8.964, 21.911], [11.183, 11.616, 21.911], [9.391, 7.195, 21.911], [13.712, 10.732, 21.911], [11.919, 6.31, 21.911]]}, "notes_on_the_results": {"warnings": ["By PET-MAD's energies of known phases, these two would react, by 0.43 eV an atom. This is their contact before any new phase has grown."]}, "run_times": ["search of a film's placings with PET-MAD (68 atoms): 46 s on 16 vCPUs (Intel Xeon).", "r²SCAN+rVV10 relaxation of a slab, 5 runs (32 to 68 atoms): 31 to 387 s each on 16 vCPUs (AMD EPYC, Intel Xeon)."]}